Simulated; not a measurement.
{"formula": "RbBe2F5", "space_group": "C2", "property": "Seebeck coefficient against doping and temperature", "of": {"carriers": "electrons"}, "method": {"name": "Boltzmann equation at a constant relaxation time, on r²SCAN's bands with spin–orbit coupling", "program": "The DFT code and BoltzTraP2 26.3.1", "known_error": "In our only tests with gaps over 1 eV in r²SCAN, on three oxides and TiCoSb, whose gaps reach 2.2 eV, it fell short of all 14 measured coefficients, typically by a third."}, "notes": ["BoltzTraP2 interpolated the bands from 270 k-points that symmetry leaves distinct, and misses further points near the edges by about 1 meV.", "Each mass is that of one parabolic band with as many electrons and the same conductivity or Seebeck coefficient.", "The values without an axis are for grains of all orientations side by side. In so low a symmetry the axes are the conductivity's principal ones, which are found anew at each doping and temperature.", "While one sign of carrier conducts, the coefficient depends on how the relaxation time changes with energy, and not on its length. The second set of values has scattering in proportion to the density of states, which in doped crystals missed measurements by more, nearly always falling short, and sometimes had the wrong sign.", "The highest power factor is sought among the dopings of 10¹⁷ to 10²¹ per cm³ that give the coefficient the carriers' own sign, and leave the Fermi level within 0.5 eV of the gap.", "Doping only moves the Fermi level in the static crystal's bands, which is crude at 10²¹ per cm³. Phonon drag and polarons are left out, and whether the crystal can be so doped or so heated isn't calculated.", "The remaining notes are on the crystal's structure and ground state.", "The gap of a halide in r²SCAN is typically 25 to 35% too narrow, by our tests."], "caution": "Some of these results are doubtful; see the notes after them.", "structure": {"cell": {"a": 8.184, "b": 4.474, "c": 6.157, "beta": 94.76}, "sites": [["Rb", "2a", 0, 0, 0], ["Be", "4c", 0.1657, 0.5839, 0.5885], ["F", "2b", 0, 0.7378, 0.5], ["F", "4c", 0.1622, 0.4804, 0.8179], ["F", "4c", 0.1967, 0.3265, 0.4248]], "relaxed_in": "r²SCAN", "starting_structure": "a calculated one from the Materials Project"}, "values": {"net_doping_per_cm3": [1e+18, 1e+19, 1e+20, 1e+21], "seebeck_coefficient_microvolt_per_K": {"300 K": [-425, -232, -79, null], "600 K": [-515, -318, -140, null], "900 K": [-568, -370, -183, null]}, "seebeck_coefficient_with_scattering_by_density_of_states_microvolt_per_K": {"300 K": [-376, -189, -55, null], "600 K": [-468, -273, -104, null], "900 K": [-520, -324, -142, null]}, "seebeck_coefficient_by_axis_microvolt_per_K": {"best conducting": {"300 K": [-424, -232, -80, null], "600 K": [-515, -319, -140, null], "900 K": [-568, -371, -184, null]}, "second": {"300 K": [-425, -232, -79, null], "600 K": [-514, -318, -139, null], "900 K": [-567, -370, -183, null]}, "third": {"300 K": [-425, -232, -79, null], "600 K": [-514, -318, -139, null], "900 K": [-567, -370, -183, null]}}, "conductivity_over_relaxation_time_1e18_per_ohm_m_s": {"300 K": [0.048, 0.47, 4.7, null], "600 K": [0.047, 0.47, 4.6, null], "900 K": [0.046, 0.46, 4.6, null]}, "conductivity_over_relaxation_time_by_axis_1e18_per_ohm_m_s": {"best conducting": {"300 K": [0.049, 0.49, 4.8, null], "600 K": [0.049, 0.49, 4.8, null], "900 K": [0.048, 0.48, 4.8, null]}, "second": {"300 K": [0.047, 0.47, 4.6, null], "600 K": [0.046, 0.46, 4.5, null], "900 K": [0.045, 0.45, 4.5, null]}, "third": {"300 K": [0.047, 0.47, 4.6, null], "600 K": [0.046, 0.46, 4.5, null], "900 K": [0.045, 0.45, 4.5, null]}}, "fermi_level_above_the_conduction_band_bottom_eV": {"300 K": [-0.06, 0.0, 0.13, null], "600 K": [-0.18, -0.06, 0.11, null], "900 K": [-0.32, -0.13, 0.08, null]}, "conductivity_mass_in_electron_masses": {"300 K": [0.59, 0.59, 0.6, null], "600 K": [0.6, 0.6, 0.61, null], "900 K": [0.61, 0.61, 0.62, null]}, "seebeck_mass_in_electron_masses": {"300 K": [0.59, 0.59, 0.59, null], "600 K": [0.59, 0.59, 0.59, null], "900 K": [0.59, 0.59, 0.59, null]}, "highest_power_factor_over_relaxation_time_1e10_W_per_m_K2_s": {"300 K": 3.2, "600 K": 9.0, "900 K": 16}, "doping_at_that_power_factor_per_cm3": {"300 K": 4e+19, "600 K": 1e+20, "900 K": 2e+20}, "seebeck_coefficient_at_that_power_factor_microvolt_per_K": {"300 K": -128, "600 K": -132, "900 K": -134}, "gap_of_these_bands_eV": 8.21}, "ground_state": {"method": "r²SCAN", "program": "dft", "energy_above_hull_meV_per_atom": 0, "magnetic_order": "none"}, "notes_on_the_results": {"notes": ["The bands have a gap of 8.21 eV, against a gap of 8.22 eV without spin–orbit coupling.", "Within 0.3 eV of their bottom, the conduction bands have minima at Γ (one valley).", "A null Seebeck coefficient at one doping is where the Fermi level would lie over 0.5 eV beyond the gap, which wasn't calculated.", "The remaining notes are on the crystal's structure and ground state.", "The crystal's relaxation began in space group P1 with 8 atoms in the primitive cell, and ended within 0.03 Å of the higher symmetry of space group C2."]}, "run_times": {"this_property": ["r²SCAN+SOC single point with band energies, 3 runs (8 atoms, 90 k-points): from 10 s (bands at 170 k-points) to 20 s (bands at 112 k-points) on 16 vCPUs, summing to 40 s.", "BoltzTraP2, band interpolation and Boltzmann transport (8 atoms, 16 bands, 270 irreducible k-points): 15 s on 4 vCPUs (Intel Xeon).", "BoltzTraP2, band interpolation and search for valleys (8 atoms, 16 bands, 270 irreducible k-points): 8 s on 4 vCPUs (Intel Xeon).", "Together these used 12 vCPU-minutes."]}}